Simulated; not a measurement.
{"material": "amorphous SiO₂/largely crystalline HfO₂ with an oxide layer of 75% Sn and 25% Ga", "family": "dipole layers between amorphous silica and largely crystalline hafnia", "design": {"dopant": "Sn", "codopant": "Ga", "share": 25}, "added_cations_1e14_per_cm2": {"Ga": 1.81, "Sn": 5.44}, "method": "Learned potentials made this structure. NEP89 quenched the two films, and PET-MAD relaxed them, and then, with every mass set to 25 u, melted the middle of the stack at 5000 K, held it at 3200 K for 4.5 ps, cooled it to 1400 K in 9 ps and then to 100 K, and relaxed it. r²SCAN at 500 eV (PAW, Γ point, dipole correction) then relaxed it for up to 12 steps, towards 0.12 eV/Å. Atoms tagged 0 stayed where the potentials put them, and those tagged 2 moved as one body. The undoped stacks' and crystalline oxides' values were calculated beforehand in the DFT code, with the same PAW files. A threshold shift is the vacuum step of a blank, which is the same stack with a layer of HfO₂, less this stack's.", "check_against_measurements": "This method missed its check: for six elements, differences between mean shifts were 0.32 V off, where 0.25 was allowed and predicting no change gives 0.44. That supports a large change's direction, and not its size. The other quantities are unchecked. No measured shift was compared for Ga. No measured shift was compared for Sn.", "limits": "There is no silicon channel, gate metal or fixed charge, and the layer was put at the interface by hand. The potentials have no explicit long-range electrostatics. PET-MAD's energies favour large dipoles more than r²SCAN's do, so it probably exaggerates differences between layers. The slab's free faces can set its gap. The melt's height is fixed by an assumed volume for each oxide, which the added thickness mostly repeats.", "note": "This is one small glass. Its step scatters from glass to glass by 0.6 to 1.2 V, depending on the layer, so only the mean of many is a prediction. A state's shares are as the DFT code divides it among the atoms, and another division would give other shares.", "zero_of_the_shifts": "The blank only adds HfO₂ to HfO₂, which should shift nothing, yet its vacuum step lies 0.26 ± 0.05 V from that of the stack with no layer, for an unknown cause. So the zero of these shifts is unsure by about that much, and those from the blank were mostly more negative than the measured ones.", "threshold_shift_of_all_cells_V": {"mean": 0.114, "standard_error": 0.069, "cells": 120, "mean_from_the_stack_with_no_layer": 0.375}, "r2SCAN": {"vacuum_step_hafnia_less_silica_eV": -1.482, "slab_gap_eV": 2.825, "highest_filled_state_shares": {"Si": 0.02, "O": 0.95, "Hf": 0.03, "Ga": 0.0, "Sn": 0.0}, "lowest_empty_state_shares": {"Si": 0.03, "O": 0.58, "Hf": 0.02, "Ga": 0.02, "Sn": 0.35}, "threshold_shift_V": -0.044, "largest_force_left_eV_per_angstrom": 0.787, "dopants": {"Ga": {"effective_coordination_number": 4.01, "oxygen_bond_angstrom": 1.864, "share_of_its_oxygens_on_Si": 0.44, "share_of_its_oxygens_on_Hf": 0.44}, "Sn": {"effective_coordination_number": 5.05, "oxygen_bond_angstrom": 2.04, "share_of_its_oxygens_on_Si": 0.17, "share_of_its_oxygens_on_Hf": 0.62}}, "Si_O_Si_bridges": 42, "oxygens_on_one_Si": 12, "O_O_bonds": 0}, "structure_from_the_learned_potentials": {"cell_angstrom": [10.5, 10.5, 29.0], "elements": "Si Si O O Si O Si O Si Si O O O O O O Si O O Si O O Si O O O O O Si O O O O Si O O Si Si O O Si O Si Si O O Si Si O O O O O O Si O O O O O O O Si O O Si O Si Si O O Si O O O Hf Hf O Hf Hf O Hf Hf O O O O O O Hf O O O O O O O O O Hf Hf O O O Hf Hf O O O Hf O O O O Hf O Hf O O Hf Hf O Hf Hf Hf Hf O O O O O Hf O Hf O O O O O Hf O O O Hf Ga O Sn Sn O O O Ga O O O Sn O Sn Sn O O Sn O O O O O", "tags": "10101111000111100010000110110000000110011110001110101001110001100001000111221222111212212211122122212112111212222121112212112121112222112121112211111111111111111111111", "positions_angstrom": [[3.17, 6.23, 15.879], [3.743, 7.962, 6.226], [6.498, 6.8, 10.651], [6.683, 7.696, 8.121], [10.082, 6.49, 12.027], [1.316, 8.001, 9.449], [7.76, 1.968, 12.052], [2.708, 5.622, 9.29], [7.82, 4.75, 7.28], [2.595, 2.684, 7.556], [5.491, 1.182, 6.393], [4.014, 2.899, 12.688], [6.467, 2.746, 11.509], [6.856, 8.696, 12.777], [6.568, 3.99, 14.264], [7.615, 5.301, 8.798], [2.109, 6.927, 8.536], [10.08, 1.79, 8.392], [6.071, 6.32, 13.314], [6.416, 6.373, 9.006], [4.412, 10.348, 8.355], [3.906, 3.559, 7.875], [4.159, 0.345, 6.819], [5.741, 9.998, 10.683], [7.373, 1.223, 13.464], [9.396, 4.462, 7.116], [3.623, 8.623, 12.253], [4.276, 1.563, 10.491], [6.806, 7.455, 6.51], [1.114, 6.364, 7.404], [6.284, 1.548, 8.889], [2.072, 2.208, 8.992], [2.573, 7.153, 5.374], [4.028, 4.717, 8.996], [5.128, 5.672, 8.343], [0.266, 3.124, 10.706], [10.19, 7.959, 9.584], [6.64, 1.864, 7.324], [7.368, 5.939, 6.254], [4.387, 5.463, 15.142], [0.108, 3.414, 12.306], [0.613, 7.595, 12.621], [9.668, 10.462, 11.212], [9.496, 8.738, 6.582], [3.752, 9.564, 5.926], [1.523, 3.654, 6.883], [4.835, 2.848, 11.311], [0.614, 1.936, 9.651], [4.555, 4.168, 10.416], [0.493, 5.216, 5.187], [8.546, 6.738, 12.521], [6.892, 3.44, 7.047], [1.185, 2.675, 13.273], [9.544, 8.254, 8.143], [1.056, 6.641, 5.812], [9.966, 6.564, 10.388], [8.449, 1.029, 10.937], [0.538, 0.596, 10.578], [3.296, 7.754, 7.791], [2.926, 1.389, 6.665], [8.011, 1.134, 6.926], [9.658, 10.162, 12.776], [5.974, 5.426, 14.69], [10.473, 7.84, 5.629], [5.292, 7.533, 5.894], [9.605, 1.288, 6.898], [10.063, 10.273, 6.517], [5.198, 0.543, 9.609], [0.107, 3.94, 6.178], [7.954, 8.522, 6.04], [10.096, 2.412, 5.79], [6.983, 7.108, 12.226], [2.858, 3.687, 18.717], [9.269, 1.159, 15.153], [1.868, 4.008, 21.996], [8.588, 0.507, 23.378], [8.113, 2.883, 14.81], [4.586, 7.513, 21.803], [3.341, 0.509, 23.388], [6.002, 2.258, 22.278], [1.712, 10.482, 14.0], [1.677, 9.395, 18.488], [4.536, 4.186, 19.703], [9.838, 4.011, 21.792], [5.498, 2.228, 20.013], [9.837, 0.51, 21.796], [4.637, 2.262, 23.754], [5.742, 9.275, 20.193], [4.587, 0.513, 21.8], [0.754, 5.759, 22.278], [8.228, 3.914, 17.952], [5.315, 0.656, 17.827], [0.179, 0.499, 18.111], [9.836, 7.51, 21.793], [1.867, 7.511, 21.998], [2.662, 0.791, 19.102], [9.885, 2.262, 23.752], [7.445, 9.26, 23.802], [7.444, 5.755, 23.807], [9.386, 0.448, 19.707], [6.002, 9.259, 22.28], [6.807, 9.728, 15.816], [7.923, 0.48, 18.182], [2.194, 2.259, 23.813], [9.706, 7.436, 19.588], [6.924, 2.333, 18.288], [6.818, 5.896, 16.007], [2.195, 9.26, 23.813], [8.505, 5.772, 19.686], [3.339, 7.509, 23.39], [7.116, 0.509, 21.986], [4.587, 4.016, 21.802], [1.867, 0.509, 22.0], [0.441, 9.337, 20.169], [0.754, 2.259, 22.282], [6.054, 7.634, 18.132], [7.167, 5.749, 17.952], [5.861, 5.77, 20.109], [9.886, 9.255, 23.752], [8.59, 7.506, 23.379], [9.514, 4.007, 19.638], [7.443, 2.257, 23.801], [4.535, 0.315, 19.631], [4.713, 7.48, 19.624], [0.753, 9.258, 22.281], [1.888, 5.657, 18.482], [7.117, 4.009, 21.988], [3.414, 8.976, 19.334], [3.739, 1.863, 15.584], [8.347, 2.274, 19.868], [7.113, 7.507, 21.994], [3.339, 4.009, 23.389], [9.886, 5.756, 23.749], [8.59, 4.006, 23.377], [0.526, 5.651, 20.128], [0.424, 2.307, 20.098], [4.636, 5.76, 23.764], [5.733, 4.112, 18.135], [2.194, 5.76, 23.809], [8.355, 9.938, 14.252], [3.33, 5.915, 19.878], [0.392, 4.076, 18.048], [4.638, 9.262, 23.759], [6.0, 5.757, 22.285], [5.19, 9.56, 12.375], [4.701, 0.216, 13.799], [7.445, 9.066, 17.747], [1.514, 2.221, 18.381], [9.449, 9.072, 10.468], [0.108, 5.022, 12.48], [1.193, 2.197, 16.346], [0.553, 3.943, 16.097], [8.593, 7.388, 17.744], [2.599, 7.423, 14.977], [1.958, 9.801, 16.616], [2.123, 8.535, 13.458], [3.465, 6.65, 17.442], [0.462, 0.267, 15.781], [5.377, 0.757, 15.738], [1.906, 5.189, 16.276], [8.487, 9.094, 19.646], [2.97, 1.632, 13.766], [9.725, 9.191, 15.431], [0.879, 7.481, 18.35], [6.821, 2.123, 16.219], [9.531, 4.125, 15.257], [8.987, 2.958, 12.67]]}, "structure_after_r2SCAN": {"cell_angstrom": [10.5, 10.5, 29.0], "elements": "Si Si O O Si O Si O Si Si O O O O O O Si O O Si O O Si O O O O O Si O O O O Si O O Si Si O O Si O Si Si O O Si Si O O O O O O Si O O O O O O O Si O O Si O Si Si O O Si O O O Hf Hf O Hf Hf O Hf Hf O O O O O O Hf O O O O O O O O O Hf Hf O O O Hf Hf O O O Hf O O O O Hf O Hf O O Hf Hf O Hf Hf Hf Hf O O O O O Hf O Hf O O O O O Hf O O O Hf Ga O Sn Sn O O O Ga O O O Sn O Sn Sn O O Sn O O O O O", "tags": "10101111000111100010000110110000000110011110001110101001110001100001000111221222111212212211122122212112111212222121112212112121112222112121112211111111111111111111111", "positions_angstrom": [[3.188, 5.887, 15.449], [3.743, 7.962, 6.226], [6.428, 6.797, 10.596], [6.683, 7.696, 8.121], [9.976, 6.522, 11.984], [1.31, 7.977, 9.468], [7.642, 1.908, 11.885], [2.706, 5.62, 9.281], [7.82, 4.75, 7.28], [2.595, 2.684, 7.556], [5.491, 1.182, 6.393], [3.818, 2.841, 12.592], [6.365, 2.681, 11.33], [6.67, 8.624, 12.664], [6.488, 3.711, 13.767], [7.615, 5.301, 8.798], [2.109, 6.927, 8.536], [10.08, 1.79, 8.392], [5.964, 6.18, 13.117], [6.416, 6.373, 9.006], [4.412, 10.348, 8.355], [3.906, 3.559, 7.875], [4.159, 0.345, 6.819], [5.768, 9.987, 10.614], [7.175, 1.078, 13.209], [9.396, 4.462, 7.116], [3.475, 8.499, 12.024], [4.204, 1.498, 10.447], [6.806, 7.455, 6.51], [1.114, 6.364, 7.404], [6.284, 1.548, 8.889], [2.072, 2.208, 8.992], [2.573, 7.153, 5.374], [4.028, 4.717, 8.996], [5.128, 5.672, 8.343], [0.277, 3.099, 10.722], [10.186, 7.947, 9.566], [6.64, 1.864, 7.324], [7.368, 5.939, 6.254], [4.362, 5.02, 14.795], [-0.07, 3.449, 12.266], [0.502, 7.599, 12.603], [9.646, 10.449, 11.151], [9.496, 8.738, 6.582], [3.752, 9.564, 5.926], [1.523, 3.654, 6.883], [4.729, 2.796, 11.264], [0.617, 1.925, 9.643], [4.49, 4.149, 10.419], [0.493, 5.216, 5.187], [8.452, 6.807, 12.481], [6.892, 3.44, 7.047], [1.003, 2.878, 13.416], [9.544, 8.254, 8.143], [1.056, 6.641, 5.812], [9.89, 6.558, 10.348], [8.437, 1.003, 10.811], [0.54, 0.585, 10.577], [3.296, 7.754, 7.791], [2.926, 1.389, 6.665], [8.011, 1.134, 6.926], [9.534, 10.068, 12.704], [5.913, 5.093, 14.323], [10.473, 7.84, 5.629], [5.292, 7.533, 5.894], [9.605, 1.288, 6.898], [10.063, 10.273, 6.517], [5.196, 0.547, 9.577], [0.107, 3.94, 6.178], [7.954, 8.522, 6.04], [10.096, 2.412, 5.79], [6.887, 7.056, 12.143], [2.785, 3.285, 18.162], [9.046, 1.029, 14.863], [1.742, 3.61, 21.408], [8.462, 0.109, 22.79], [8.006, 2.812, 14.687], [4.46, 7.115, 21.214], [3.215, 0.111, 22.799], [5.876, 1.861, 21.689], [1.52, 10.46, 13.587], [1.534, 8.985, 17.831], [4.42, 3.807, 19.152], [9.712, 3.614, 21.203], [5.368, 1.842, 19.518], [9.711, 0.112, 21.207], [4.511, 1.865, 23.166], [5.569, 8.871, 19.618], [4.461, 0.115, 21.211], [0.628, 5.361, 21.689], [8.146, 3.475, 17.401], [5.202, 0.376, 17.414], [0.07, 0.129, 17.492], [9.71, 7.113, 21.204], [1.741, 7.113, 21.409], [2.523, 0.367, 18.381], [9.759, 1.864, 23.163], [7.319, 8.862, 23.213], [7.318, 5.357, 23.218], [9.29, 0.06, 19.128], [5.876, 8.861, 21.691], [6.474, 9.449, 15.383], [7.82, 0.106, 17.649], [2.068, 1.862, 23.225], [9.626, 7.017, 19.01], [6.799, 1.919, 17.883], [6.845, 5.437, 15.594], [2.069, 8.862, 23.224], [8.427, 5.334, 19.189], [3.213, 7.112, 22.801], [6.99, 0.111, 21.398], [4.461, 3.619, 21.214], [1.741, 0.112, 21.411], [0.37, 8.96, 19.542], [0.628, 1.861, 21.693], [6.045, 7.291, 17.552], [7.075, 5.349, 17.568], [5.765, 5.423, 19.496], [9.76, 8.858, 23.164], [8.465, 7.108, 22.79], [9.456, 3.588, 19.041], [7.318, 1.859, 23.212], [4.347, -0.1, 19.112], [4.595, 7.1, 18.949], [0.627, 8.861, 21.692], [1.79, 5.246, 17.949], [6.991, 3.612, 21.399], [3.277, 8.592, 18.668], [3.627, 1.732, 15.418], [8.272, 1.877, 19.376], [6.988, 7.109, 21.406], [3.213, 3.611, 22.8], [9.76, 5.359, 23.16], [8.464, 3.609, 22.788], [0.429, 5.245, 19.549], [0.345, 1.879, 19.506], [4.51, 5.362, 23.175], [5.661, 3.717, 17.644], [2.068, 5.362, 23.22], [7.98, 9.802, 13.915], [3.218, 5.507, 19.355], [0.35, 3.67, 17.464], [4.512, 8.864, 23.17], [5.874, 5.359, 21.697], [5.001, 9.457, 12.149], [4.432, 0.09, 13.541], [7.537, 8.662, 17.047], [1.426, 1.882, 17.776], [9.428, 9.063, 10.419], [-0.08, 5.039, 12.423], [1.118, 1.809, 15.762], [0.647, 3.578, 15.261], [8.559, 6.897, 17.231], [2.811, 7.131, 14.542], [1.576, 9.202, 15.841], [2.079, 8.478, 13.36], [3.453, 6.294, 17.018], [0.133, -0.015, 15.348], [5.195, 0.547, 15.398], [1.892, 4.878, 15.746], [8.431, 8.692, 19.018], [2.773, 1.571, 13.661], [9.1, 9.026, 15.39], [0.796, 7.068, 17.775], [6.619, 1.865, 15.837], [9.451, 4.046, 14.973], [8.862, 2.877, 12.541]]}, "run_times": ["melt and quench of 2 cells with the learned potential PET-MAD, 64 runs (167 atoms): 2,105 to 6,058 s each on 4 vCPUs (AMD EPYC, Intel Xeon).", "r²SCAN relaxation, 128 runs (167 atoms): 113 to 1,350 s each on 16 vCPUs (AMD EPYC, Intel Xeon).", "HSE06 single point, 4 runs (167 atoms): 551 to 1,048 s each on 16 vCPUs (Intel Xeon)."]}